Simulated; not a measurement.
{"formula": "BaIn2Bi2", "space_group": "P6_3/mmc", "property": "electric field gradients and quadrupole couplings", "method": {"name": "r²SCAN+rVV10", "program": "dft", "known_error": "These runs use's own PAW data, which differ from the ground state's."}, "notes": ["Spin–orbit coupling is left out, which can move the gradients at and beside In and Bi. In our tests it moved some heavy elements' by next to nothing, and Bi's in Bi₂Se₃ by over half.", "The remaining notes are on the crystal's structure and ground state.", "The ground state's two gaps alone don't show whether spin–orbit coupling has inverted the bands."], "caution": "Some of these results are doubtful; see the notes after them.", "values": {"sites": {"Ba": {"Vzz_1e21_V_per_m2": 1.4, "asymmetry": 0.0, "isotope": "137Ba", "quadrupole_coupling_size_MHz": 7.99, "highest_NQR_line_MHz": 3.99}, "In": {"Vzz_1e21_V_per_m2": -9.25, "asymmetry": 0.0, "isotope": "115In", "quadrupole_coupling_size_MHz": 173, "highest_NQR_line_MHz": 28.8}, "Bi": {"Vzz_1e21_V_per_m2": -28.1, "asymmetry": 0.0, "Vzz_axis": "along c", "isotope": "209Bi", "quadrupole_coupling_size_MHz": 287, "highest_NQR_line_MHz": 47.8}}}, "structure": {"cell": {"a": 4.725, "c": 19.336}, "sites": [["Ba", "2a", 0, 0, 0], ["In", "4f", "1/3", "2/3", 0.1777], ["Bi", "4f", "1/3", "2/3", 0.6162]], "relaxed_in": "r²SCAN+rVV10", "starting_structure": "a calculated one, made by putting other elements into a structure from the Materials Project or the Crystallography Open Database and relaxing it with the learned potential PET-OMat"}, "ground_state": {"method": "r²SCAN+rVV10", "program": "dft", "energy_above_hull_meV_per_atom": 14, "magnetic_order": "none"}, "notes_on_the_results": {"notes": ["The gradients are for atoms at rest. Vzz is the tensor's principal value of largest size. A coupling is the size of eQVzz/h, for the isotope's tabulated quadrupole moment Q (Stone, IAEA, INDC(NDS)-0833, 2021, and for Bi arXiv:2503.19488).", "By Löwdin's projections in the DFT code, Bi's p orbital along the axis of Vzz holds 1.30 electrons, and the two across it 1.15 each on average. These counts move charge from anions to cations, so they compare only between sites with like neighbours, and to about 0.03 electron. In our tests an imbalance of under 0.2 electron followed the gradient poorly.", "At Ba and In, a coarser mesh of k-points may change the gradient by up to a quarter, or by 0.04 × 10²¹ V/m² where it is small.", "The remaining notes are on the crystal's structure and ground state.", "The crystal lies 14 meV per atom above another structure of this formula, one built by analogy with a form of BaIn₂P₂, in space group P2_1/m.", "The ground state's bands, in r²SCAN+rVV10, touch or overlap only slightly, and that functional can close a real gap."]}, "run_times": {"this_property": ["r²SCAN+rVV10 single point with electric field gradients (10 atoms, 1,445 k-points): 45 s on 4 vCPUs (Intel Xeon).", "r²SCAN+rVV10 single point with electric field gradients on a coarser k-mesh as a check (10 atoms, 784 k-points): 29 s on 4 vCPUs (Intel Xeon).", "r²SCAN+rVV10 single point (10 atoms, 128 k-points): 23 s on 4 vCPUs (AMD EPYC).", "Together these used 6.5 vCPU-minutes."]}}